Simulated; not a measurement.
{"formula": "Co2Sn5", "space_group": "C2/c", "property": "orbital make-up of the electronic states", "method": {"name": "r²SCAN, with Löwdin's projections of the states", "program": "our DFT code", "known_error": "In our tests on 61 crystals, our DFT code and VASP agreed within 0.05 eV on a centre and 1 point on a share nine times in ten, but another choice of orbitals often changes a share by 10 to 60% of itself, and typically moves a centre by 0.1 eV, or by 0.3 for an early metal's d and 0.7 for a metal's p."}, "notes": ["Our DFT code projects the states on free atoms' orbitals, made orthogonal by Löwdin's method, and our own script averages over energy, so counts and shares are approximate.", "A shell's centre is the mean energy of the middle 80% of its filled states, over all its element's atoms, and its marks are the means around their 10% and 90% points. Its count includes its share of the bonds, so a formally empty shell has one too.", "Energies are from the Fermi level, and states are counted down to −12 eV, or −17 for Sn 5s and Sn 5p. A shell may have gaps between its marks, so its centre is a mean and needn't be a level. Weight in a distant band can pull a mark far out, and the centre too.", "Densities of states are of both spins, and are converged to about 5%, except beside narrow peaks and in dips. Those at the Fermi level are averaged over about 0.1 eV, so beside a steep edge they take in its tail.", "The rest of the states lies in shells that aren't named, such as most elements' outer s, or in no orbital, as between the atoms. Most metals' empty p shells aren't projected on, so their neighbours' counts and shares take in part of that weight.", "These states are calculated without spin–orbit coupling, which would split Sn 5p.", "The remaining notes are on the crystal's structure and ground state.", "r²SCAN puts the magnetic metals Cr, Fe and Co too low in energy beside many of their compounds, so one that has been made can seem unstable, most of all where that element is among its competing phases. r²SCAN puts grey tin, the reference for Sn, about 0.1 eV per atom too far below white tin, the metal (against the real difference in Mehl et al., arXiv:2010.07168). So a metal's formation energy can be about 0.1 eV too high for each Sn atom, as our fit to measured intermetallics also finds, with a wide scatter. That changes its energy above the hull only where elemental Sn is a competing phase."], "values": {"filled_shells": {"Co 3d": {"electrons_per_atom": 8.1, "centre_eV": -1.45, "lower_mark_eV": -2.9, "upper_mark_eV": -0.6}, "Sn 5s": {"electrons_per_atom": 1.5, "centre_eV": -7.15, "lower_mark_eV": -10.5, "upper_mark_eV": -2.5}, "Sn 5p": {"electrons_per_atom": 2.5, "centre_eV": -3.59, "lower_mark_eV": -8.6, "upper_mark_eV": -0.8}}, "states_at_the_fermi_level_per_eV_per_atom": 0.51, "mean_states_per_eV_per_atom_in_ranges_from_the_fermi_level": {"−1.5 to 0 eV": 1.22, "−0.3 to 0 eV": 0.59, "0 to 0.3 eV": 0.48, "0 to 1.5 eV": 0.44}, "shares_at_the_fermi_level_percent": {"Co 3d": 44, "Sn 5p": 42, "Sn 5s": 9, "the rest": 5}, "states_at_the_fermi_level_per_eV_per_atom_of_its_element": {"Co 3d": 0.78, "Sn 5s": 0.064, "Sn 5p": 0.3}}, "structure": {"cell": {"a": 13.711, "b": 6.498, "c": 6.428, "beta": 102.79}, "sites": [["Co", "8f", 0.111, 0.2328, 0.0988], ["Sn", "4e", 0, 0.94, 0.25], ["Sn", "8f", 0.0894, 0.3923, 0.4528], ["Sn", "8f", 0.2124, 0.1087, 0.7913]], "relaxed_in": "r²SCAN", "starting_structure": "a calculated one from the Alexandria database"}, "ground_state": {"method": "r²SCAN", "program": "our DFT code", "energy_above_hull_meV_per_atom": 179, "magnetic_order": "none"}, "notes_on_the_results": {"notes": ["Within 1.5 eV of the Fermi level the density of states, per eV and atom and averaged over about 0.1 eV, is highest (2.26) at −1.20 eV. It stays above half of that from −1.93 to −0.93 eV, which reaches beyond those 1.5 eV. Within 1.5 eV of the Fermi level it is lowest (0.39) at +0.50 eV."]}, "run_times": {"this_property": ["Our DFT code, r²SCAN single point with density of states (14 atoms, 6×6×6 k-mesh, 11×11×11 k-mesh for the density of states): 69 s on 16 vCPUs (AMD EPYC)."]}}